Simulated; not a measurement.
{"formula": "CaY2ZrO6", "space_group": "R3", "property": "point defect", "of": {"defect": "interstitial H"}, "method": {"name": "HSE06 supercell at one k-point, with the atoms held where r²SCAN left them after a search in PBEsol, and corrected for its size", "program": "VASP 6.6.1, with our DFT code for the band gap and the permittivities, and pydefect 0.10.1 for the correction", "known_error": "Hydrogen's levels were 0.09 eV from measured ones on average in eight semiconductors, though in wide gaps it came out deep where a shallow state is also seen."}, "notes": ["Charges from +1 to −1 were calculated, in a supercell of 60 atoms whose images lie 10.0 Å apart. There, at one mean-value k-point, away from Γ, VASP relaxed twelve defect structures with PBEsol, and then, with r²SCAN, the best at each charge that the defect held. A relaxation stops, often at its first step in the second functional, once it is predicted to gain under 4 meV more in the first or 8 meV in the second, and that gain is counted. One that runs out of steps may have up to 50 meV left. The size correction (after Kumagai and Oba) uses a static permittivity of 14.8 to 15.3 by axis.", "Only its likeliest places were calculated, so a lower one may have been missed. Only the nearest neighbours are listed, so longer bonds may be left out.", "The remaining notes are on the crystal's structure and ground state.", "The gap in r²SCAN is typically 20 to 30% too narrow, by our tests."], "caution": "Some of these results are doubtful; see the notes after them.", "structure": {"cell": {"a": 5.707, "c": 14.949}, "sites": [["Ca", "3a", 0, 0, 0], ["Y", "3a", 0, 0, 0.2188], ["Y", "3a", 0, 0, 0.7207], ["Zr", "3a", 0, 0, 0.5086], ["O", "9b", 0.01, 0.3697, 0.7807], ["O", "9b", 0.0586, 0.6748, 0.2741]], "relaxed_in": "r²SCAN", "starting_structure": "a calculated one from the Alexandria database"}, "values": {"host_band_gap_eV": 6.23, "stable_charges": [1, -1], "transition_levels": [{"charges": "+1/-1", "above_valence_band_eV": 4.06, "below_conduction_band_eV": 2.17}]}, "ground_state": {"method": "r²SCAN", "program": "our DFT code", "energy_above_hull_meV_per_atom": 43, "magnetic_order": "none"}, "notes_on_the_results": {"notes": ["VASP then ran HSE06 on three of the defect's structures and on the perfect cell, with the atoms held. Those are the states that were stable in r²SCAN or might become so, and the hybrid hasn't tested any other charge. The valence-band top is the perfect cell's highest level, moved by r²SCAN's step from its k-point to the true top, and the gap of 6.2 eV is HSE06's by our DFT code.", "As the Fermi level rises through the gap, the defect's charge goes from +1 to −1. (+1/−1) lies 4.06 eV above the valence-band top and 2.17 eV below the conduction-band bottom. It takes more than one electron at once (negative U), and there the charge 0 lies 1.42 eV higher.", "Counting from the valence-band top, the study from r²SCAN's energies, in the same gap, has (+1/−1) at 3.93 eV.", "At a charge of +1, it has 1 O at 0.98 Å. At a charge of −1, it has 1 Zr at 1.93 Å and 1 Y at 2.09 Å.", "HSE06 often makes so wide a gap too narrow, by a few tenths of an eV or, in the widest, by over 2 eV, so levels may lie further from one edge or both than is given, and one just inside the true gap may be missed."]}, "run_times": {"this_property": ["Our DFT code, r²SCAN single point (10 atoms, 4×4×4 k-mesh): 6 s on 4 vCPUs (AMD EPYC).", "Our DFT code, HSE06 single point with band energies (10 atoms, 50 k-points, bands at 6 k-points): 74 s on 16 vCPUs (AMD EPYC).", "Our DFT code, r²SCAN single point with band energies (10 atoms, 5×5×5 k-mesh, bands at 4 k-points): 5 s on 4 vCPUs (AMD EPYC).", "Our DFT code, r²SCAN DFPT Γ-point phonons, permittivity and Born charges with their ground state (10 atoms, 4×4×4 k-mesh, further k-points of its own for the field's response): 19 s on 16 vCPUs (AMD EPYC).", "pydefect, finite-size charge corrections, 14 runs: 2 to 3 s each on 4 vCPUs, summing to 29 s.", "Its runs, timed or not, include those on the perfect crystal, and the semilocal search for the defect's structures."]}}